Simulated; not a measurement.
{"formula": "MnCrVSe4", "space_group": "Cm", "property": "lattice thermal conductivity", "of": {"temperature_K": 300}, "method": {"name": "the phonons' Boltzmann equation with three-phonon, four-phonon and isotope scattering but none by electrons or spins, and wave-like tunnelling between branches, on forces from r²SCAN", "program": "The DFT code, phono3py 4.13 and FourPhonon 1.3, with our own scripts for the force constants", "known_error": "In our test on six metals, against the lattice's part in published calculations that have the electrons' scattering, three came within 15% and three were about 2 to 4 times too high, and four carbides and nitrides that we checked for their high values were 4 to 9 times too high."}, "notes": ["The crystal is taken as perfectly ordered, and any mixing of its elements on one kind of site, as in a solid solution, would usually lower the conductivity, and greatly if their masses differ widely.", "The conductivity is a mean over directions, for the perfect lattice as it is at 0 K, whether or not that survives to this temperature.", "The force constants were fitted to the forces in 206 randomly displaced supercells, without the long-range forces of Born charges, which need a gap.", "The forces are those of the ferromagnetic state that was calculated, at 0 K. Heat that the spins carry is left out, and so is their scattering of phonons. That scattering would lower the lattice's part, above all where the spins are disordered.", "In r²SCAN the crystal has no gap, or one of under 0.1 eV. Heat that electrons carry, which is most of a good metal's, is left out, and so is their scattering of phonons. In our test, InAs, InSb and black phosphorus, whose calculated gaps are under 0.1 eV, came within 13% of their measured conductivities. Cu, TiC and θ-TaN came within 15% of the lattice's part in published calculations that have that scattering, but W was 4 times as high. Al was about 2 to 3.5 times as high as published even without it. TiN, HfN, TaC and NbC, which were checked for their high values, were 4 to 9 times as high as published lattice parts.", "The strongest bonds set the cubic forces' share, which says little of a loosely held atom.", "The carriers' medians are weighted by the heat that each mode carries, and that of the free path needn't be the product of the other two. These medians follow whichever modes still carry the heat, so more scattering can raise them.", "Branches are counted from the lowest at each wavevector.", "The phonons' mesh has 1,530 wavevectors, and a listed mode's share of the heat is that of all its equivalent wavevectors together. The modes nearest Γ also stand for the longer waves that the mesh misses, so their shares, and those of the lowest frequencies, depend on the mesh.", "Tunnelling between branches is in the conductivity, and is left out of the shares of the heat and of the medians.", "An element's sites are numbered in the order in which the structure lists them.", "The heat capacity and the diffusivity too are the vibrations' alone.", "The supercells' electrons are smeared by 0.2 eV, which weakens any anomaly that comes from the Fermi surface.", "Wavevectors q are in the reciprocal axes of the conventional cell.", "The remaining notes are on the crystal's structure and ground state.", "Without a U, r²SCAN can turn an insulating sulfide or selenide with moments into a metal, as r²SCAN did GaV₄S₈ in our tests, though most such metals had no gap in HSE06 either.", "r²SCAN can give a metal moments that are too large, or that the real one lacks, and can choose the wrong order."], "caution": "The crystal's structure or ground state is in some doubt; see the notes after the results.", "values": {"conductivity_W_per_m_K": 3.2, "conductivity_by_axis_W_per_m_K": {"a": 3.0, "b": 3.8, "c": 2.6}, "principal_conductivities_W_per_m_K": [2.6, 3.2, 3.8], "isotopically_pure_conductivity_W_per_m_K": 3.3, "conductivity_in_100_nm_grains_W_per_m_K": 2.4, "conductivity_by_axis_within_one_100_nm_grain_W_per_m_K": {"a": 2.2, "b": 3.1, "c": 1.9}, "frequency_below_which_heat_is_carried_in_100_nm_grains_cm-1": {"50%": 65, "90%": 130}, "percent_of_heat_by_the_lowest_three_branches_in_100_nm_grains": 74, "lattice_thermal_diffusivity_mm2_per_s": 1.7, "isochoric_heat_capacity_MJ_per_m3_K": 1.94, "heat_carriers": {"median_free_path_nm": 20, "median_speed_km_per_s": 2.2, "median_lifetime_ps": 8.6, "percent_of_heat_capacity_that_carries_half_the_heat": 1.7}, "frequency_below_which_heat_is_carried_cm-1": {"50%": 55, "90%": 119}, "percent_of_heat_by_frequency_cm-1": {"0 to 20": 6, "20 to 40": 26, "40 to 60": 23, "60 to 80": 19, "80 to 100": 10, "100 to 120": 7, "120 to 140": 4, "140 to 160": 2, "over 160": 3}, "percent_of_heat_by_branch": {"1": 23, "2": 27, "3": 29, "4": 3, "5": 3, "6": 3, "7 to 21": 11}, "modes_that_carry_the_most_heat": [{"branch": 3, "at": "q = (1/5, 0, 0)", "equivalent_wavevectors": 2, "frequency_cm-1": 25, "speed_km_per_s": 4.4, "lifetime_ps": 82, "percent_of_heat": 3.4}, {"branch": 3, "at": "q = (0, 0, 1/9)", "equivalent_wavevectors": 2, "frequency_cm-1": 30, "speed_km_per_s": 4.6, "lifetime_ps": 40, "percent_of_heat": 2.1}, {"branch": 3, "at": "q = (0, 1/17, 0)", "equivalent_wavevectors": 2, "frequency_cm-1": 25, "speed_km_per_s": 4.6, "lifetime_ps": 42, "percent_of_heat": 1.9}, {"branch": 3, "at": "q = (1/5, 1/17, −1/9)", "equivalent_wavevectors": 4, "frequency_cm-1": 37, "speed_km_per_s": 4.2, "lifetime_ps": 24, "percent_of_heat": 1.6}, {"branch": 3, "at": "q = (1/5, 0, −1/9)", "equivalent_wavevectors": 2, "frequency_cm-1": 28, "speed_km_per_s": 4.4, "lifetime_ps": 24, "percent_of_heat": 1.1}, {"branch": 2, "at": "q = (1/5, 0, −1/9)", "equivalent_wavevectors": 2, "frequency_cm-1": 16, "speed_km_per_s": 2.5, "lifetime_ps": 68, "percent_of_heat": 1.0}, {"branch": 1, "at": "q = (1/5, 1/17, 0)", "equivalent_wavevectors": 4, "frequency_cm-1": 18, "speed_km_per_s": 2.5, "lifetime_ps": 40, "percent_of_heat": 1.0}, {"branch": 3, "at": "q = (1/5, 1/17, 0)", "equivalent_wavevectors": 4, "frequency_cm-1": 36, "speed_km_per_s": 4.4, "lifetime_ps": 13, "percent_of_heat": 1.0}], "heat_capacity_weighted_anharmonic_linewidth_percent_of_frequency": 1.7, "cubic_forces_at_classical_thermal_displacements_percent_of_harmonic": 19, "four_phonon_percent_of_heat_carrying_phonons_scattering": 5, "tunnelling_percent_of_conductivity": 4}, "structure": {"cell": {"a": 13.239, "b": 3.697, "c": 6.495, "beta": 116.86}, "sites": [["Mn", "2a", 0, 0, 0], ["Cr", "2a", 0.2678, 0, 0.2913], ["V", "2a", 0.5401, 0, 0.588], ["Se", "2a", 0.1522, 0, 0.8429], ["Se", "2a", 0.3859, 0, 0.7244], ["Se", "2a", 0.6349, 0, 0.3112], ["Se", "2a", 0.9021, 0, 0.274]], "relaxed_in": "r²SCAN", "starting_structure": "a calculated one from the Open Quantum Materials Database"}, "ground_state": {"method": "r²SCAN", "program": "dft", "energy_above_hull_meV_per_atom": 61, "magnetic_order": "ferromagnetic"}, "notes_on_the_results": {"notes": ["The direction of the lowest principal value lies 11° from c.", "The conductivity would be 6% higher without four-phonon scattering, and 1% lower in the relaxation-time approximation.", "Our own correction for the longest sound waves, which phono3py's mesh samples poorly, gives 9% of the conductivity.", "The grains' walls are taken to scatter every phonon. The conductivity in grains includes 0.13 W/(m K) of tunnelling, which was calculated again with the walls' scattering added to the modes' widths. The values by axis within one grain include tunnelling.", "Tunnelling isn't calculated again for the mean values without four-phonon scattering and with one isotope of each element, but is held at 0.13 W/(m K).", "By the fitted force constants, the lowest optical mode at Γ is 84 cm⁻¹, moving the atoms mostly along b, with 55% of its kinetic energy on Se (36% on Se2 and 13% on Se1), 32% on Mn and 12% on V; and the lowest mode of the waves that double the cell, at q = (1, 0, 1/2), is 50 cm⁻¹, moving the atoms mostly along b, with 61% of its kinetic energy on Se (29% on Se2 and 18% on Se1), 20% on Mn and 11% on V. A mode can be low because its atoms are heavy, so these shares needn't show which atom is held most loosely.", "A separate calculation of its harmonic spectrum, by frozen waves, found no imaginary mode at its own wavevectors.", "The remaining notes are on the crystal's structure and ground state.", "The crystal's relaxation moved far from the starting structure."]}, "run_times": {"this_property": ["Drawing of randomly displaced supercells: 1 s on 4 vCPUs (Intel Xeon).", "r²SCAN single point, 210 runs (spin-polarised): from 23 s (21 atoms, 36 k-points) to 2.4 min (35 atoms, 60 k-points) on 16 vCPUs (AMD EPYC), summing to 3.2 h.", "phono3py and FourPhonon, phonon Boltzmann transport with three-phonon scattering and randomly sampled four-phonon processes, after a fit of force constants to given forces (7 atoms, 1,530 three-phonon q-points): 5.9 min on 16 vCPUs (AMD EPYC).", "Together these used 53 vCPU-hours."]}}